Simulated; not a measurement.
{"formula": "CsZn2MnI8", "space_group": "R-3", "property": "orbital make-up of the electronic states", "method": {"name": "r²SCAN+U+rVV10 (U = 1.7 eV on Mn), with Löwdin's projections of the states", "program": "our DFT code", "known_error": "In our tests on eleven compounds of Cr to Ni, VASP's U, which acts on other orbitals than our DFT code's, gave the d states 1 to 9 points more of the valence edge, in one made the lowest empty state another band's, and moved the d states' centre up by up to 0.4 eV and the anion's p down by up to 0.6 in the five where those were compared, while another choice of orbitals often changes a share by 10 to 60% of itself."}, "notes": ["Our DFT code projects the states on free atoms' orbitals, made orthogonal by Löwdin's method, and our own script averages over energy, so counts and shares are approximate.", "A shell's centre is the mean energy of the middle 80% of its filled states, over all its element's atoms, and its marks are the means around their 10% and 90% points. Its count includes its share of the bonds, so a formally empty shell has one too.", "In our tests against measurement (in arXiv:1505.05245 and arXiv:2007.11150), r²SCAN put the d states of Zn and Cd 1.6 to 3.2 eV too high.", "Energies are from the Fermi level, and states are counted down to −12 eV, or −17 for Cs 5p, Zn 3d and I 5p. A shell may have gaps between its marks, so its centre is a mean and needn't be a level. Weight in a distant band can pull a mark far out, and the centre too.", "The U lowers the filled states of the shell that it acts on and raises the empty ones, so these figures depend on its size.", "Densities of states are of both spins, and are converged to about 5%, except beside narrow peaks and in dips. Those at the Fermi level are averaged over about 0.1 eV, so beside a steep edge they take in its tail.", "The empty d shell of Cs isn't projected on, though those of Ca, Sr and Ba are. So the other atoms' figures take in part of that weight, and can read up to about a fifth higher than they would beside one of those three.", "The rest of the states lies in shells that aren't named, such as most elements' outer s, or in no orbital, as between the atoms. Most metals' empty p shells aren't projected on, so their neighbours' counts and shares take in part of that weight.", "These states are calculated without spin–orbit coupling, which would split Cs 5p and I 5p.", "The remaining notes are on the crystal's structure and ground state.", "r²SCAN+U+rVV10 can choose the wrong magnetic order, or give one to a crystal that really has none."], "caution": "The crystal's structure or ground state is in some doubt; see the notes after the results.", "structure": {"cell": {"a": 7.102, "c": 30.683}, "sites": [["Cs", "3a", 0, 0, 0], ["Zn", "6c", 0, 0, 0.2476], ["Mn", "3b", 0, 0, 0.5], ["I", "6c", 0, 0, 0.3318], ["I", "18f", -0.0054, 0.3482, 0.2218]], "relaxed_in": "r²SCAN+U+rVV10 (U = 1.7 eV on Mn)", "starting_structure": "a calculated one from the Alexandria database"}, "values": {"filled_shells": {"Cs 5p": {"electrons_per_atom": 6.0, "centre_eV": -7.49, "lower_mark_eV": -7.5, "upper_mark_eV": -7.4}, "Zn 3d": {"electrons_per_atom": 10.0, "centre_eV": -6.3, "lower_mark_eV": -6.4, "upper_mark_eV": -6.2}, "Mn 3d": {"electrons_per_atom": 5.3, "centre_eV": -3.93, "lower_mark_eV": -4.4, "upper_mark_eV": -1.9}, "I 5p": {"electrons_per_atom": 5.5, "centre_eV": -1.57, "lower_mark_eV": -3.6, "upper_mark_eV": -0.3}}, "states_at_the_fermi_level_per_eV_per_atom": 0.82, "mean_states_per_eV_per_atom_in_ranges_from_the_fermi_level": {"−1.5 to 0 eV": 1.3, "−0.3 to 0 eV": 1.3, "0 to 0.3 eV": 0.25, "0 to 1.5 eV": 0.051}, "shares_at_the_fermi_level_percent": {"I 5p": 95, "Mn 3d": 3, "Zn 3d": 1, "the rest": 1}, "states_at_the_fermi_level_per_eV_per_atom_of_its_element": {"Zn 3d": 0.044, "Mn 3d": 0.26, "I 5p": 1.17}}, "ground_state": {"method": "r²SCAN+U+rVV10", "program": "our DFT code", "energy_above_hull_meV_per_atom": 72, "magnetic_order": "ferromagnetic"}, "notes_on_the_results": {"notes": ["Within 1.5 eV of the Fermi level the density of states, per eV and atom and averaged over about 0.1 eV, is highest (1.47) at −1.00 eV. It stays above half of that from −2.43 to +0.03 eV, which reaches beyond those 1.5 eV. Within 1.5 eV of the Fermi level it is lowest (0.000) at the upper end of that range.", "The remaining notes are on the crystal's structure and ground state.", "The crystal's relaxation moved far from the starting structure.", "The electrons with a U may settle in several states, and this is the lowest that a search found in this cell.", "The ground state's Fermi level lies about 0.1 eV below a gap of about 2.9 eV, with 1 hole between them for every 12 atoms.", "The crystal comes out as a metal with its U, which suits insulators: a U favours moments, and an order of charges or orbitals that would open a gap can be missed."]}, "run_times": {"this_property": ["Our DFT code, r²SCAN+U+rVV10 single point with density of states (12 atoms, 6×6×6 k-mesh, 11×11×11 k-mesh for the density of states, spin-polarised): 5.3 min on 16 vCPUs (Intel Xeon)."]}}